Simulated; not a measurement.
{"formula": "BiHg4S2Cl5", "space_group": "P2_1", "property": "relaxed structure and formation energy", "method": {"name": "r²SCAN+rVV10", "program": "dft"}, "notes": ["A learned potential took the relaxation's first steps, and DFT finished it. No distortion of lower symmetry was looked for, except any that an order of spins or orbitals brings, so the crystal may be unstable against one.", "The values with spin–orbit coupling rest on a further run, with no atom moved. All the others leave it out. In our tests on four compounds of Pb, formation energies lay 0.12 eV per atom below measured enthalpies on average without the coupling, and 0.03 below with it.", "The hull is built from a list of measured and predicted phases of these elements, in the same method. Most of those were relaxed by a learned potential and then loosely by DFT, which in a few left the potential's cell as it was.", "Without spin–orbit coupling, which lowers free atoms of Tl, Pb, Bi and Po, the cohesive energy is too high.", "A label such as Hg1 counts that element's sites, in the structure's order.", "Our list of phases has no other structure of this formula, so none was compared.", "Without spin–orbit coupling, the gap in r²SCAN+rVV10 of a compound of Pb, Bi or Po can be far wider than the real one, as it is in PbTe and Bi₂Te₃.", "With spin–orbit coupling a gap in r²SCAN+rVV10 is usually too narrow, so it needn't be nearer the real one than the gap without."], "caution": "Some of these results are doubtful; see the notes after them.", "values": {"formation_energy_eV_per_atom": -0.755, "energy_above_hull_meV_per_atom": 0, "cohesive_energy_eV_per_atom": 2.27, "band_gap_eV": 2.76, "gap_is_direct": false, "least_direct_gap_eV": 2.86, "density_g_per_cm3": 6.18, "volume_Å3_per_atom": 28.06, "magnetic_order": "none", "formation_energy_with_spin_orbit_eV_per_atom": -0.718, "band_gap_with_spin_orbit_eV": 2.24, "least_direct_gap_with_spin_orbit_eV": 2.26, "dimensions_of_bonding": 3, "is_polar": true, "nearest_neighbours_Å": {"Hg–S": 2.37, "Bi–Cl": 2.65}, "neighbours": {"Bi": "6 Cl at 2.65 to 2.76 Å [BiCl₆ octahedron, angles 81 to 102°]", "Hg1": "2 S at 2.37 and 2.38 Å (177° apart) and 2 Cl at 3.07 and 3.12 Å [HgS₂Cl₂, with angles of 83 to 177°; 2 more Cl at 3.34 to 3.42 Å]", "Hg2": "2 S at 2.41 Å (172° apart) and 4 Cl at 2.91 to 3.24 Å", "Hg3": "1 S at 2.49 Å, 1 Hg at 2.57 Å (S–Hg–Hg 177°) and 4 Cl (1 at 3.14, 1 at 3.22 and 2 at 3.31 Å)", "Hg4": "1 S at 2.48 Å, 1 Hg at 2.57 Å (S–Hg–Hg 175°) and 2 Cl at 3.15 and 3.22 Å [HgSCl₂, with angles of 83, 85 and 111°; 1 more Cl at 3.68 Å]", "S1 and S2": "3 Hg at 2.37 to 2.49 Å", "Cl1": "2 Bi at 2.69 and 2.73 Å (148° apart)", "Cl2": "1 Bi at 2.65 Å and 2 Hg at 3.12 and 3.19 Å", "Cl3": "1 Bi at 2.76 Å and 4 Hg at 3.07 to 3.34 Å", "Cl4 and Cl5": "1 Bi at 2.65 to 2.76 Å and 3 Hg at 2.91 to 3.22 Å"}, "lowest_mixture_of_other_formulas": [{"formula": "Bi2Hg3S2Cl8", "space_group": "C2/m", "share_of_atoms": 0.625, "formation_energy_eV_per_atom": -0.936, "structure_is_from": "the Materials Project"}, {"formula": "Hg3S2Cl2", "space_group": "I2_13", "share_of_atoms": 0.292, "formation_energy_eV_per_atom": -0.562, "structure_is_from": "the Materials Project"}, {"formula": "Hg", "share_of_atoms": 0.083}], "energy_above_that_mixture_meV_per_atom": -7}, "measured": ["Measured: band gap 2.52 eV (powder, diffuse reflectance)."], "structure": {"cell": {"a": 7.999, "b": 10.413, "c": 8.72, "beta": 112.01}, "sites": [["Bi", "2a", 0.0024, 0, 0.0097], ["Hg", "2a", -0.0009, 0.2462, 0.5245], ["Hg", "2a", 0.3118, 0.0002, 0.5176], ["Hg", "2a", 0.4259, 0.748, 0.8246], ["Hg", "2a", 0.4497, 0.2402, 0.8572], ["S", "2a", 0.3107, 0.7686, 0.518], ["S", "2a", 0.3044, 0.2293, 0.5517], ["Cl", "2a", 0.0225, 0.2504, 0.9244], ["Cl", "2a", 0.0913, 0.9557, 0.7512], ["Cl", "2a", 0.1068, 0.5256, 0.7269], ["Cl", "2a", 0.3416, 0.4968, 0.1911], ["Cl", "2a", 0.3646, -0.0004, 0.2046]], "relaxed_in": "r²SCAN+rVV10", "before_relaxation": {"source": "a calculated one from the Materials Project", "space_group": "P2_1", "cell": {"a": 8.29, "b": 10.69, "c": 9.031, "beta": 113.19}, "sites": [["Bi", "2a", 0.003, 0, 0.0098], ["Hg", "2a", 0.0026, 0.2495, 0.5152], ["Hg", "2a", 0.3051, 0.001, 0.5199], ["Hg", "2a", 0.4243, 0.7514, 0.8289], ["Hg", "2a", 0.449, 0.237, 0.8554], ["S", "2a", 0.3026, 0.7733, 0.5291], ["S", "2a", 0.306, 0.2264, 0.5555], ["Cl", "2a", 0.001, 0.2541, 0.9321], ["Cl", "2a", 0.0932, 0.9669, 0.76], ["Cl", "2a", 0.0974, 0.5228, 0.731], ["Cl", "2a", 0.3378, 0.4925, 0.1899], ["Cl", "2a", 0.3559, 0.0057, 0.2128]]}}, "notes_on_the_results": {"notes": ["Through its 6 Cl, Bi shares an edge with 1 Hg, and corners with 2 Bi (Bi–Cl–Bi 148°) and 10 Hg. Through its 1 to 2 S and 2 to 4 Cl, each Hg shares faces with 0 to 2 Hg, edges with 0 to 1 Bi and 0 to 3 Hg, and corners with 2 to 4 Bi and 1 to 4 Hg (Hg–S/Cl–Hg 99 to 137°).", "The formation energy is relative to rhombohedral Bi, solid Hg, orthorhombic S₈ and Cl₂ molecules.", "No moments survive from a start with parallel spins.", "The band gap is indirect, from a point near k = (0, 0.12, 0) to the zone-boundary point k = (0, 0, 0.5). The least direct gap lies at the zone-boundary point k = (0, 0, 0.5). Here k is in the reciprocal axes of the conventional cell.", "Its band edges weren't searched for again with spin–orbit coupling, so its gap with that may be too wide."], "on_the_method": {"known_error": "On compounds with a large volume per atom in our tests, it missed measured formation enthalpies by 0.06 eV per atom and volumes by 1.7% on average. Its competing phases and elements may have used any of our builds. Put on one zero, their energies agreed within 0.13 meV per atom in nine of ten, but about one magnetic run in fifty ended in another state."}}, "run_times": {"relaxation_and_ground_state": ["The learned potential PET-MAD, first guess at the structure, which DFT may not use (24 atoms): 14 s on 4 vCPUs (AMD EPYC).", "r²SCAN+rVV10 single point (24 atoms, 16 k-points, spin-polarised): 16 s on 16 vCPUs (AMD EPYC).", "r²SCAN+rVV10 single point (24 atoms, 12 k-points): 22 s on 4 vCPUs (AMD EPYC).", "r²SCAN+rVV10 relaxation, 2 runs (24 atoms): 24 s (60 k-points, 2 steps) and 26 s (16 k-points, 8 steps) on 16 vCPUs (AMD EPYC).", "r²SCAN+rVV10 single point with band energies, 3 runs (24 atoms, 16 k-points): from 12 s (bands at 9 k-points) to 43 s (bands at 68 k-points) on 16 vCPUs (AMD EPYC), summing to 82 s.", "r²SCAN+rVV10+SOC single point with band energies (24 atoms, 12 k-points, bands at 13 k-points): 44 s on 16 vCPUs (AMD EPYC).", "Together these used 54 vCPU-minutes."]}}